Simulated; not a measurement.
{"material": "amorphous Ti₆₂Si₂₀Zn₁₈ oxide", "family": "optical oxide films and glasses", "design": {"base": "Ti", "second": "Zn", "second_percent": 18, "third": "Si", "third_percent": 20, "fourth": null, "fourth_percent": 0}, "nominal_atomic_percent": {"O": 64.54, "Si": 7.09, "Ti": 21.99, "Zn": 6.38}, "method": "One cell of this glass, which learned potentials quenched from the melt and DFT then relaxed. One cell's values scatter about the glass's. Springs kept the hot anions from pairing. So fast a quench leaves more disorder than a real glass has, and the composition may really crystallise or unmix. VASP then calculated the cells in r²SCAN+rVV10 at one k-point, without spin. A cell counts as relaxed if no force is over 0.15 eV/Å. A learned potential proposes how the ions follow a strain or a field, and directions in which it slides are pinned. That can leave one cell's modulus a fifth too high. The moduli are Voigt's averages, an upper bound. Neighbours are counted within 1.32 times the cation's usual distance to its three nearest anions, and their means are over the cations. The mean bond length averages each kind of bond's median. The formation energy is from the elements' crystals and molecules, whose runs had their own cutoff and k-meshes, with no correction. The electrons' responses are plain r²SCAN's. The spectrum is of independent electrons on a finer mesh, with the empty bands raised by HSE06's shift. Tauc's line is fitted where α is 30,000 to 200,000 per cm, and no gap is given where it ends well below the cells' lowest transitions. The index is at 633 nm, from ε∞ in a finite field, with that spectrum's dispersion.", "check_against_measurements": {"summary": "Against measurements on dense films and bulk glasses of oxides and oxynitrides, this method's mean error, and its root-mean-square error in a change, were: density 1% low and 5% (45 cases); Young's modulus 18% low and 21% (29 cases); index 1% high and 3% (34 cases); dielectric constant κ 3% low and 37% (76 cases); Tauc gap 13% low and 23% (31 cases, and 1 with no value). Over amorphous materials of all sorts, they were 1% high and 2% for 50 bond lengths, and 1% high and 13% for 53 coordination numbers. No formation energy or thermal conductivity was compared.", "properties": {"density": {"bar": "met", "least_change_taken_as_resolved": "12%"}, "Young's modulus": {"bar": "missed, with an error in a change of 21% (23% among films), against a bar of 11% and 64% for predicting no change", "least_change_taken_as_resolved": "26%"}, "refractive index": {"bar": "missed, with an error in a change of 4.1% among films, against a bar of 3.5% and 19% for predicting no change", "least_change_taken_as_resolved": "7%"}, "dielectric constant κ": {"bar": "missed, with an error in a change of 37% (45% among films), against a bar of 15% and 90% for predicting no change", "least_change_taken_as_resolved": "57%"}, "Tauc gap": {"bar": "missed, with an error in a change of 23%, against a bar of 9% and 39% for predicting no change", "least_change_taken_as_resolved": "26%"}, "mean bond length": {"bar": "missed, with an error in a change of 2.7% among films, against a bar of 2% and 22% for predicting no change", "least_change_taken_as_resolved": "4%"}, "mean coordination number": {"bar": "missed, with an error in a change of 13% (15% among films), against a bar of 10% and 69% for predicting no change", "least_change_taken_as_resolved": "17%"}}}, "atoms_in_the_cell": {"O": 65, "Si": 7, "Ti": 22, "Zn": 7}, "density_g_per_cm3": 3.872, "youngs_modulus_gpa": 103.128, "mean_coordination": 4.972, "mean_bond_length_angstrom": 1.898, "formation_energy_ev_per_atom": -2.969, "static_dielectric_constant": 21.058, "refractive_index": 2.152, "tauc_gap_ev": 4.167, "bulk_modulus_gpa": 91.107, "shear_modulus_gpa": 39.321, "electronic_dielectric_constant": 4.405, "hse06_gap_between_levels_at_gamma_ev": 4.268, "failures": [], "structure_from_the_learned_potential": {"cubic_cell_side_angstrom": 10.571, "positions_angstrom": {"O": [[6.658, 0.318, 6.836], [1.61, 2.364, 6.851], [3.38, 5.223, 4.354], [3.923, 0.179, 5.968], [7.277, 6.998, 2.311], [1.697, 9.733, 3.308], [2.942, 0.95, 8.926], [5.642, 5.012, 6.373], [0.659, 2.81, 1.918], [3.48, 6.888, 8.594], [8.998, 3.479, 8.574], [3.804, 2.89, 5.634], [4.263, 7.905, 4.612], [4.947, 2.17, 7.675], [8.121, 1.014, 9.437], [2.577, 4.84, 1.709], [4.606, 1.229, 1.328], [10.235, 9.927, 10.27], [6.442, 2.839, 5.179], [5.415, 10.475, 9.532], [6.182, 2.849, 9.928], [8.587, 3.622, 3.218], [10.011, 8.228, 7.609], [0.678, 2.218, 9.403], [0.198, 4.499, 7.574], [2.957, 4.4, 7.972], [8.797, 2.289, 0.904], [0.47, 1.436, 4.213], [7.237, 6.924, 5.046], [8.555, 4.708, 5.794], [3.601, 3.2, 10.05], [0.635, 4.265, 4.79], [5.524, 9.039, 2.176], [1.746, 8.645, 5.697], [5.652, 5.553, 3.671], [10.109, 6.985, 5.015], [0.102, 0.466, 7.739], [9.828, 8.341, 2.724], [5.541, 7.423, 10.326], [1.654, 7.062, 3.505], [2.841, 1.637, 3.294], [5.388, 0.868, 3.784], [1.979, 0.605, 0.652], [5.97, 7.256, 7.647], [9.362, 1.996, 6.037], [8.291, 0.957, 4.034], [4.759, 3.316, 3.039], [7.776, 8.873, 8.815], [6.956, 9.09, 4.193], [8.367, 4.646, 0.156], [10.154, 0.33, 2.029], [1.705, 9.311, 8.575], [1.091, 6.299, 8.963], [8.463, 6.266, 7.958], [1.301, 7.436, 0.854], [4.285, 6.963, 1.982], [7.64, 10.214, 1.442], [1.873, 6.204, 6.447], [0.32, 4.616, 0.137], [9.369, 7.101, 10.043], [5.373, 5.14, 9.061], [5.388, 4.737, 0.934], [10.057, 9.881, 5.32], [3.605, 9.062, 0.296], [10.07, 5.588, 2.365]], "Si": [[8.858, 7.716, 8.619], [4.765, 8.192, 1.028], [5.032, 3.95, 10.114], [4.377, 1.762, 2.838], [5.109, 6.725, 8.87], [2.27, 5.827, 7.973], [9.697, 0.836, 4.873]], "Ti": [[4.982, 4.134, 4.98], [9.952, 5.197, 9.29], [6.922, 10.46, 8.548], [6.889, 10.431, 3.141], [8.979, 0.43, 0.638], [8.198, 3.133, 4.894], [9.731, 3.782, 1.755], [3.901, 0.373, 10.437], [7.961, 2.901, 9.924], [7.071, 6.109, 6.575], [5.248, 1.286, 6.05], [5.981, 7.531, 3.576], [0.653, 9.376, 7.043], [2.802, 6.837, 4.913], [1.234, 0.788, 2.483], [3.24, 2.589, 7.874], [10.564, 2.458, 7.677], [0.331, 8.525, 4.121], [1.226, 6.062, 1.951], [10.468, 5.333, 5.879], [4.318, 5.12, 2.431], [1.098, 0.354, 9.473]], "Zn": [[1.838, 3.289, 0.362], [10.106, 8.297, 0.834], [3.176, 9.686, 4.638], [1.903, 2.752, 4.85], [2.157, 7.928, 9.809], [8.79, 6.704, 3.518], [7.095, 5.85, 0.87]]}}, "structure_relaxed_by_dft": {"cubic_cell_side_angstrom": 10.562, "positions_angstrom": {"O": [[6.694, 0.271, 6.815], [1.56, 2.369, 6.79], [3.352, 5.222, 4.337], [3.921, 0.21, 5.992], [7.273, 6.988, 2.342], [1.698, 9.747, 3.308], [2.926, 0.983, 8.85], [5.636, 4.986, 6.387], [0.652, 2.792, 1.905], [3.455, 6.838, 8.609], [8.992, 3.482, 8.546], [3.743, 2.918, 5.651], [4.258, 7.907, 4.595], [4.99, 2.187, 7.619], [8.145, 1.001, 9.395], [2.574, 4.824, 1.716], [4.678, 1.192, 1.377], [10.251, 9.913, 10.232], [6.432, 2.839, 5.175], [5.407, 10.542, 9.507], [6.203, 2.828, 9.947], [8.55, 3.645, 3.182], [9.954, 8.253, 7.62], [0.633, 2.204, 9.386], [0.206, 4.492, 7.561], [2.881, 4.319, 8.113], [8.821, 2.26, 0.887], [0.447, 1.452, 4.176], [7.215, 6.944, 5.082], [8.525, 4.706, 5.788], [3.652, 3.072, 10.195], [0.603, 4.277, 4.753], [5.519, 9.027, 2.198], [1.748, 8.605, 5.687], [5.629, 5.574, 3.706], [10.11, 6.979, 5.017], [0.101, 0.467, 7.705], [9.832, 8.33, 2.708], [5.509, 7.427, 10.321], [1.656, 7.065, 3.493], [2.841, 1.64, 3.285], [5.378, 0.866, 3.826], [1.995, 0.649, 0.62], [5.958, 7.208, 7.667], [9.331, 1.993, 6.01], [8.268, 0.968, 3.995], [4.757, 3.327, 3.073], [7.727, 8.843, 8.87], [6.983, 9.104, 4.186], [8.382, 4.618, 0.171], [10.155, 0.296, 2.01], [1.711, 9.302, 8.53], [1.042, 6.309, 8.936], [8.466, 6.247, 7.965], [1.333, 7.433, 0.835], [4.235, 6.967, 1.946], [7.638, 10.184, 1.411], [1.916, 6.138, 6.448], [0.329, 4.591, 0.131], [9.351, 7.075, 10.058], [5.319, 5.094, 9.093], [5.411, 4.728, 0.98], [10.059, 9.878, 5.289], [3.62, 9.136, 0.288], [10.074, 5.583, 2.352]], "Si": [[8.827, 7.706, 8.643], [4.744, 8.216, 1.024], [5.035, 3.904, 10.169], [4.389, 1.768, 2.86], [5.086, 6.684, 8.895], [2.243, 5.774, 7.994], [9.668, 0.835, 4.838]], "Ti": [[4.952, 4.147, 4.983], [9.958, 5.201, 9.274], [6.919, 10.444, 8.549], [6.86, 10.418, 3.101], [8.982, 0.408, 0.613], [8.177, 3.145, 4.865], [9.712, 3.786, 1.726], [3.908, 0.491, 10.419], [7.976, 2.879, 9.908], [7.065, 6.089, 6.591], [5.315, 1.255, 6.044], [5.995, 7.536, 3.612], [0.633, 9.358, 7.026], [2.791, 6.845, 4.917], [1.222, 0.837, 2.45], [3.236, 2.554, 7.719], [10.514, 2.454, 7.657], [0.366, 8.547, 4.077], [1.238, 6.064, 1.946], [10.442, 5.336, 5.87], [4.296, 5.151, 2.44], [1.114, 0.369, 9.424]], "Zn": [[1.851, 3.275, 0.348], [10.13, 8.3, 0.818], [3.172, 9.703, 4.654], [1.879, 2.774, 4.801], [2.193, 7.96, 9.793], [8.811, 6.704, 3.523], [7.117, 5.8, 0.93]]}}, "run_times": ["melt and quench on the learned potential PET-MAD-S 1.6 (with VASP's single points, to correct its pressure), 6 runs (99 to 101 atoms): 4,940 to 5,832 s each on 4 vCPUs (Intel Xeon).", "r²SCAN+rVV10 relaxation in VASP, 6 runs (99 to 101 atoms): 604 to 15,260 s each on 16 vCPUs (AMD EPYC, Intel Xeon).", "r²SCAN response to a field in VASP, 4 runs (99 to 101 atoms): 1,493 to 2,033 s each on 16 vCPUs (AMD EPYC).", "r²SCAN+rVV10 force constants in VASP, 4 runs (99 to 101 atoms): 1,186 to 1,708 s each on 16 vCPUs (AMD EPYC, Intel Xeon).", "r²SCAN+rVV10 elastic constants in VASP, 6 runs (99 to 101 atoms): 1,830 to 5,934 s each on 16 vCPUs (AMD EPYC, Intel Xeon).", "HSE06 levels in VASP, 4 runs (99 to 101 atoms): 173 to 370 s each on 16 vCPUs (AMD EPYC, Intel Xeon).", "r²SCAN optical spectrum in VASP, 4 runs (99 to 101 atoms): 636 to 933 s each on 16 vCPUs (AMD EPYC)."]}